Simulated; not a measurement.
{"formula": "Ti4Nb3Mo4", "space_group": "C2/m", "property": "plasma frequency and Fermi velocity", "method": {"name": "r²SCAN", "program": "The DFT code and BoltzTraP2 26.3.1", "known_error": "In our tests on 28 metals, its plasma frequencies missed the measured ones by 13% in the median and were mostly too high, most of all in the magnets Fe and FeSn, at 1.7 and 2.6 times the measured."}, "notes": ["BoltzTraP2 interpolated the bands from 6516 irreducible k-points. The sums over the Fermi surface are at 300 K, without spin–orbit coupling. The plasma frequency is Drude's, unscreened. All electrons are taken to have one mean free path λ, which isn't calculated. Correlations that make electrons heavier are left out."], "values": {"plasma_frequency_eV": 3.91, "rms_fermi_velocity_1e5_m_per_s": 3.02, "resistivity_times_mean_free_path_1e-16_ohm_m2": 10.6, "lowest_plasma_frequency_eV": 3.17, "highest_plasma_frequency_eV": 4.95, "resistivity_times_mean_free_path_along_best_axis_1e-16_ohm_m2": 6.8, "resistivity_times_mean_free_path_along_worst_axis_1e-16_ohm_m2": 15.1}, "structure": {"cell": {"a": 28.851, "b": 4.442, "c": 2.849, "beta": 94.31}, "sites": [["Ti", "4i", 0.0911, 0, 0.6834], ["Ti", "4i", 0.2724, 0, 0.2254], ["Nb", "2a", 0, 0, 0], ["Nb", "4i", 0.3627, 0, 0.8837], ["Mo", "4i", 0.1821, 0, 0.4326], ["Mo", "4i", 0.4545, 0, 0.6457]], "relaxed_in": "r²SCAN", "starting_structure": "a calculated one from the Alexandria database"}, "ground_state": {"method": "r²SCAN", "program": "dft", "energy_above_hull_meV_per_atom": 34, "magnetic_order": "none"}, "notes_on_the_results": {"notes": ["The plasma frequency is 4.95 eV at 3° from c, 3.37 at 3° from the normal to the bc plane and 3.17 along b, with a root mean square of 3.91. On their own k-mesh, these sums have 1.06 states per eV and atom at the Fermi level.", "The resistivity times λ is 6.80 × 10⁻¹⁶ Ω m² at 3° from c, 14.3 at 3° from the normal to the bc plane and 15.1 along b, with a harmonic mean of 10.6."]}, "run_times": {"this_property": ["r²SCAN single point with band energies, 15 runs (11 atoms, 240 k-points): from 11 s (bands at 115 k-points) to 40 s (bands at 1,218 k-points) on 16 vCPUs (AMD EPYC), summing to 6.7 min.", "BoltzTraP2, band interpolation and Boltzmann transport, 4 runs (11 atoms): from 4 s (11 bands, 115 irreducible k-points) to 41 s (12 bands, 2,435 irreducible k-points) on 4 vCPUs (AMD EPYC), summing to 57 s.", "BoltzTraP2, band interpolation and Boltzmann transport (11 atoms, 12 bands, 6,516 irreducible k-points): 99 s on 32 vCPUs (AMD EPYC).", "Together these used 2.7 vCPU-hours."]}}